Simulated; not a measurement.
{"formula": "YZr2Cu", "space_group": "P4mm", "property": "plasma frequency and Fermi velocity", "method": {"name": "r²SCAN", "program": "The DFT code and BoltzTraP2 26.3.1", "known_error": "In our tests on 28 metals, its plasma frequencies missed the measured ones by 13% in the median and were mostly too high, most of all in the magnets Fe and FeSn, at 1.7 and 2.6 times the measured."}, "notes": ["BoltzTraP2 interpolated the bands from 528 irreducible k-points. The sums over the Fermi surface are at 300 K, without spin–orbit coupling. The plasma frequency is Drude's, unscreened. All electrons are taken to have one mean free path λ, which isn't calculated. Correlations that make electrons heavier are left out."], "values": {"plasma_frequency_eV": 3.12, "rms_fermi_velocity_1e5_m_per_s": 2.95, "resistivity_times_mean_free_path_1e-16_ohm_m2": 16.1, "lowest_plasma_frequency_eV": 1.99, "highest_plasma_frequency_eV": 3.54, "resistivity_times_mean_free_path_along_best_axis_1e-16_ohm_m2": 12.4, "resistivity_times_mean_free_path_along_worst_axis_1e-16_ohm_m2": 40.8}, "structure": {"cell": {"a": 3.293, "c": 8.246}, "sites": [["Y", "1a", 0, 0, 0], ["Zr", "1a", 0, 0, 0.4227], ["Zr", "1b", 0.5, 0.5, 0.6761], ["Cu", "1b", 0.5, 0.5, 0.2372]], "relaxed_in": "r²SCAN", "starting_structure": "a calculated one from the Alexandria database"}, "ground_state": {"method": "r²SCAN", "program": "dft", "energy_above_hull_meV_per_atom": 73, "magnetic_order": "none"}, "notes_on_the_results": {"notes": ["The plasma frequency is 3.54 eV in the ab plane and 1.99 along c, with a root mean square of 3.12. On their own k-mesh, these sums have 0.95 states per eV and atom at the Fermi level.", "The resistivity times λ is 12.4 × 10⁻¹⁶ Ω m² in the ab plane and 40.8 along c, with a harmonic mean of 16.1."]}, "run_times": {"this_property": ["r²SCAN single point with band energies, 5 runs (4 atoms, 486 k-points): from 12 s (bands at 92 k-points) to 23 s (bands at 320 k-points) on 4 vCPUs (AMD EPYC), summing to 93 s.", "BoltzTraP2, band interpolation and Boltzmann transport, 3 runs (4 atoms, 5 bands): from 3 s (216 irreducible k-points) to 4 s (528 irreducible k-points) on 4 vCPUs, summing to 11 s.", "Together these used 6.9 vCPU-minutes."]}}